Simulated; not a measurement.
{"formula": "PbSnS3", "space_group": "Pnma", "property": "band gap under pressure", "method": {"name": "r²SCAN+rVV10, from cells of slightly less and more volume with the shape and atoms relaxed, at 0 K", "program": "dft", "known_error": "In our tests of r²SCAN on nine mostly stiff crystals without moments, the gap's dE/d ln V was on average 1.0 eV from the measured one and its dE/dP 7 meV per GPa, though a soft crystal's error per GPa can be many times that."}, "notes": ["The slopes leave out spin–orbit coupling, which can change them."], "caution": "The crystal's structure or ground state is in some doubt; see the notes after the results.", "structure": {"cell": {"a": 8.783, "b": 3.811, "c": 14.06}, "sites": [["Pb", "4c", -0.0054, 0.25, 0.1729], ["Sn", "4c", 0.1683, 0.25, 0.552], ["S", "4c", 0.0181, 0.25, 0.3947], ["S", "4c", 0.1598, 0.25, 0.9928], ["S", "4c", 0.2852, 0.25, 0.7132]], "relaxed_in": "r²SCAN+rVV10", "starting_structure": "a calculated one from the Materials Project"}, "values": {"gap_slope_with_pressure_meV_per_GPa": -87.2, "gap_slope_with_log_volume_eV": 2.98, "least_direct_gap_slope_with_log_volume_eV": 3.29, "hydrostatic_bulk_modulus_GPa": 34.2}, "ground_state": {"method": "r²SCAN+rVV10", "program": "dft", "energy_above_hull_meV_per_atom": 0, "band_gap_eV": 1.2, "band_gap_with_spin_orbit_eV": 1.16, "magnetic_order": "none"}, "notes_on_the_results": {"notes": ["With 2% less and more volume (steps of 0.02 in ln V), and the shape and atoms relaxed, the pressure changes by +0.73 and −0.64 GPa, which is a bulk modulus of 34.2 GPa. Each 1% of volume changes a by 0.60%, b by 0.13% and c by 0.27%.", "The r²SCAN+rVV10 gap changes by −60 meV when squeezed and by +59 meV when stretched, so dE/d ln V is 2.98 eV and dE/dP is −87.2 meV per GPa.", "The least direct gap changes by −67 meV when squeezed and by +65 meV when stretched, so its dE/d ln V is 3.29 eV and its dE/dP is −96.2 meV per GPa.", "The remaining notes are on the crystal's structure and ground state.", "Learned potentials relaxed some other structures of this formula and put them higher, and DFT didn't calculate them, so one may still be lower.", "Spin–orbit coupling narrows the gap in r²SCAN+rVV10 little, if at all. In our tests on such compounds of Pb, Bi or Po, that gap was typically 20 to 30% narrower than HSE06's, which may itself be too wide."]}, "run_times": {"this_property": ["r²SCAN+rVV10 relaxation in a fixed cell, 8 runs (20 atoms, 84 k-points): from 20 s (4 steps) to 33 s (7 steps) on 16 vCPUs (AMD EPYC), summing to 3.2 min.", "r²SCAN+rVV10 single point with band energies, 3 runs (20 atoms, 20 k-points): from 10 s (bands at 29 k-points) to 14 s (bands at 49 k-points) on 16 vCPUs (AMD EPYC), summing to 35 s.", "Together these used 61 vCPU-minutes."]}}